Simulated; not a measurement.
{"formula": "BaRu2B2", "space_group": "I4/mmm", "property": "Bader charges", "method": {"name": "r²SCAN, with Bader's analysis of the density", "program": "our DFT code", "known_error": "In our tests on over 100 crystals, our DFT code's and VASP's mean charges of an element differed by 0.01 e in the median, and by about 0.3 e at most, in perchlorates, where our DFT code's match a calculation with all the electrons."}, "notes": ["A Bader charge is not an oxidation state: in a salt it's usually smaller, and in an alloy it also counts how the atoms share the space.", "Our own script averages the atoms' charges, and gives any maximum of the density on a bond between two like atoms of a non-metal or metalloid to those atoms.", "Electrons between the atoms, as in an electride, count as an atom's unless the density has a maximum there."], "structure": {"cell": {"a": 4.039, "c": 11.083}, "sites": [["Ba", "2a", 0, 0, 0], ["Ru", "4d", 0, 0.5, 0.25], ["B", "4e", 0, 0, 0.3001]], "relaxed_in": "r²SCAN", "starting_structure": "a calculated one, made by putting other elements into a structure from the Materials Project or the Crystallography Open Database and relaxing it with the learned potential PET-OMat"}, "values": {"mean_charges_e": {"Ba": 1.32, "Ru": -0.33, "B": -0.33}, "mean_basin_volumes_Å3": {"Ba": 27.2, "Ru": 19.0, "B": 12.6}}, "ground_state": {"method": "r²SCAN", "program": "our DFT code", "energy_above_hull_meV_per_atom": 0, "magnetic_order": "none"}, "run_times": {"this_property": ["Our DFT code, r²SCAN single point with Bader charges (5 atoms, 972 k-points): 15 s on 4 vCPUs (AMD EPYC)."]}}